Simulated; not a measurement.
{"formula": "Li2Pb3Se4", "space_group": "C2/m", "property": "effective masses", "method": {"name": "r²SCAN+rVV10 without spin–orbit coupling or phonons, as the bare bands' conductivity masses, averaged over each edge's carriers at 300 K", "program": "The DFT code and BoltzTraP2 26.3.1", "known_error": "Without spin–orbit coupling, masses in compounds of Tl, Pb, Bi, Po or At can be far off, and in our tests on two lead chalcogenides were about four times the measured ones or more."}, "notes": ["A carrier's mass is the harmonic mean over directions.", "The distance to the next band is the least at one k-point, among the states within 0.1 eV of the edge.", "Spin–orbit coupling on its heavy atoms can change the masses markedly.", "Coordinates of k are in the reciprocal axes of the conventional cell.", "The remaining notes are on the crystal's structure and ground state.", "Without spin–orbit coupling, the gap in r²SCAN+rVV10 of a compound of Pb, Bi or Po can be far wider than the real one, as it is in PbTe and Bi₂Te₃.", "With spin–orbit coupling a gap in r²SCAN+rVV10 is usually too narrow, so it needn't be nearer the real one than the gap without."], "values": {"electron_mass_mₑ": 0.24, "electron_masses_by_direction_mₑ": {"along b": 0.2, "at 13° from c": 0.22, "at 13° from the normal to the bc plane": 0.34}, "electron_density_of_states_mass_mₑ": 0.41, "effective_density_of_conduction_states_at_300_K_per_cm3": 6.7e+18, "conduction_bottom_at": "near k = (0.94, 0, −0.58)", "distance_to_the_next_conduction_band_eV": 0.2, "hole_mass_mₑ": 0.36, "hole_masses_by_direction_mₑ": {"at 14° from the normal to the ab plane": 0.28, "along b": 0.4, "at 14° from a": 0.45}, "hole_density_of_states_mass_mₑ": 0.64, "effective_density_of_valence_states_at_300_K_per_cm3": 1.3e+19, "valence_top_at": "near k = (0, 0.28, 0.5)", "distance_to_the_next_valence_band_eV": 0.45}, "structure": {"cell": {"a": 13.894, "b": 4.272, "c": 9.557, "beta": 127.44}, "sites": [["Li", "4i", 0.3134, 0, 0.6334], ["Pb", "2a", 0, 0, 0], ["Pb", "4i", 0.3852, 0, 0.2603], ["Se", "4i", 0.0854, 0, 0.3787], ["Se", "4i", 0.3138, 0, 0.9058]], "relaxed_in": "r²SCAN+rVV10", "starting_structure": "a calculated one from the Alexandria database"}, "ground_state": {"method": "r²SCAN+rVV10", "program": "dft", "energy_above_hull_meV_per_atom": 51, "magnetic_order": "none"}, "run_times": {"this_property": ["r²SCAN+rVV10 single point with band energies, 5 runs (9 atoms, 48 k-points): from 6 s (bands at 276 k-points) to 12 s (bands at 246 k-points) on 16 vCPUs, summing to 42 s.", "r²SCAN+rVV10 single point with band energies, 2 runs (9 atoms, 48 k-points): 9 s (bands at 2 k-points) and 12 s (bands at 12 k-points) on 4 vCPUs (Intel Xeon).", "BoltzTraP2, band interpolation and Boltzmann transport (9 atoms, 3 bands, 574 irreducible k-points): 29 s on 4 vCPUs (AMD EPYC).", "Together these used 15 vCPU-minutes."]}}